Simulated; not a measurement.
{"property": "adsorption energy", "adsorbate": "SF6", "adsorbate_name": "sulfur hexafluoride", "adsorbate_formula": "F6S", "surface": "bare anatase TiO₂(101)", "series": ["Adsorption of fluorinating gases on bare anatase TiO₂(101), changing the gas", "Adsorption of compounds of S on bare anatase TiO₂(101), changing the ligands", "Adsorption of SF6 on bare oxides, changing the oxide"], "definition": "The energy of the slab with one adsorbate, less those of the relaxed clean slab and the free adsorbate, so that a negative one means binding. It has no zero-point, thermal or spin–orbit term.", "method": "Plane-wave PAW DFT, with a dipole correction and Gaussian smearing of 0.01 eV, extrapolated to none. r²SCAN+rVV10 relaxed the slabs at a cutoff of 570 eV with the Γ point. rev-vdW-DF2, RPBE-D3, HSE06-D3 and ωB97M-V are self-consistent single points on those structures, at 510 eV (570 for ωB97M-V). D3 is the dftd3 library's, with zero damping for RPBE and Becke–Johnson damping for HSE06. The free adsorbate is in a box, at Γ. The DFT code's cutoffs are the middle of a smooth edge, and its single points have its search for lower electronic states. The slab's runs have no spin, and that with the adsorbate was tested for a magnetic state.", "slab": "The slab was cut from the bulk crystal, with 4 corrugated layers, of which the lowest is held. Its back is bare and relaxed. Its cell has 96 O and 48 Ti, and one adsorbate on one side, which is 0.86 per nm².", "search": "The learned potential PET-MAD with D3 and another learned potential proposed poses from 240 starts and 48 further moves. DFT took a few steps in 10 trials, and went on to relax 4. The search was for the whole molecule, and didn't look for its reactions, whose products may lie much lower. Starts were put in contact, so a barrier may lie between the gas and a structure here.", "known_errors": "Against 25 measured energies of small molecules on bare MgO, TiO₂ and ZnO, r²SCAN+rVV10 passed our check. It missed them by 0.12 eV on average (20% of their mean), always binding too strongly, and changes between like cases by 0.08 eV (23%). The other methods' errors in the energies were 9% in rev-vdW-DF2, 17% in RPBE-D3, 24% in HSE06-D3 and 19% in ωB97M-V. None of those adsorbates had F or S, so this case counts as unchecked. In 76 adsorptions of molecules on silicon and, less often, its oxide and nitride, mostly weak ones, the mean differences from our values corrected to CCSD(T) were 8% (0.05 eV) for r²SCAN+rVV10, 10% for rev-vdW-DF2, 12% for ωB97M-V, 15% for RPBE-D3 and 17% for HSE06-D3. In 70 random cases, two searches that were at least as thorough as this one differed by over 0.05 eV in five (by up to 1.2 eV, or about 50%), and in a sixth only one of them found a minimum with the molecule whole. So a lower structure is missed in a few per cent or more. In 25 cases, 1.3 to 2 times the area moved the energy by 0.02 eV on average (1%), and 0.19 at most. In 27 cases on nine crystalline faces, a slab half as thick again moved it by 0.01 eV on average (1%) and 0.08 at most, but on rutile TiO₂(110) the thickness moved it by up to 0.3 eV (12%).", "adsorption_energy_eV": {"r²SCAN+rVV10": -0.36, "rev-vdW-DF2": -0.23, "RPBE-D3": -0.2, "HSE06-D3": -0.33, "ωB97M-V": -0.35}, "agreement": "The 5 functionals agree on the sign. They span 0.16 eV, or 44% of r²SCAN+rVV10's value.", "in_r²SCAN+rVV10": {"geometry": {"about": "A bond here is a distance within 0.4 Å of the sum of two covalent radii, or 0.3 Å with H.", "binding": "1 of its F is bonded to 1 Ti of the surface.", "bonds_to_the_surface": {"adsorbate F (which had bonds to 1 S) to surface Ti (which had bonds to 5 O)": {"ang": [2.52], "bond_index_ICOBI": [0.07]}}, "height_of_its_lowest_F_over_the_outermost_O_ang": 1.46, "its_most_changed_bonds_free_and_adsorbed_ang": {"S–F": [[1.574, 1.611], [1.574, 1.567], [1.574, 1.567], [1.574, 1.567]]}, "largest_move_in_the_slab_but_for_H_ang": {"Ti": 0.03}, "shortest_distance_to_its_periodic_images_ang": 8.07}, "parts_of_the_energy_eV": {"straining_the_slab": 0.01, "straining_the_adsorbate": 0.02, "joining_the_two_in_those_shapes": -0.39}, "rVV10's_term_within_the_whole_eV": -0.23, "bader_charges_e": {"net_on_the_adsorbate's_atoms": -0.01, "at_its_closest_bonds_before_and_after": {"adsorbate F (which had bonds to 1 S)": [-0.69, -0.71], "surface Ti (which had bonds to 5 O)": [2.29, 2.31]}}, "dipole_of_the_free_adsorbate_debye": 0.0, "shift_of_the_vacuum_level_on_adsorption_eV": -0.28, "other_relaxed_structures": [{"binding": "Its F is near enough to the surface's Ti for a long or partial bond.", "closest_bonds": ["adsorbate F (which had bonds to 1 S) to surface Ti (which had bonds to 5 O), 2.57 Å"], "energy_from_the_same_zero_eV": -0.35}], "structure": {"about": "In Å, from the slab's nearest atom, with z along the outward normal.", "cell_ang": [[11.325, 0.0, 0.0], [0.0, 10.247, 0.0], [0.0, 0.0, 34.0]], "adsorbate": ["S 0.74 -0.74 3.71", "F -0.13 -1.88 4.35", "F 0.00 -1.01 2.31", "F 1.83 -1.79 3.31", "F -0.37 0.31 4.08", "F 1.46 -0.49 5.08", "F 1.59 0.39 3.04"], "nearest_atoms_of_the_slab": ["Ti 0.00 0.00 0.00", "O -1.89 -0.50 0.18", "O 1.90 -0.50 0.18", "O -0.01 1.61 0.86", "O 1.88 -3.52 0.84", "O 0.00 -1.95 -0.57", "O 3.77 1.60 0.85", "O -1.88 -3.52 0.84", "Ti -1.89 -2.34 -0.57", "Ti 1.89 -2.34 -0.57", "Ti 3.78 0.00 -0.03"]}}, "orbital_levels_from_the_vacuum_eV": {"about": "A thin slab's edges differ from a thick crystal's, and may be those of either face. An empty level within 1.2 eV of the vacuum is left out.", "r²SCAN+rVV10": {"clean_slab_over_the_whole_zone": {"highest_filled": -7.73, "lowest_empty": -4.96}, "free_adsorbate": {"highest_filled": -10.69, "lowest_empty": -2.46}, "clean_slab_on_the_mesh": {"highest_filled": -7.85, "lowest_empty": -4.96}, "with_the_adsorbate_on_the_mesh": {"highest_filled": -7.58, "lowest_empty": -4.69, "shares_of_those_on_the_adsorbate": [0.0, 0.0]}}, "HSE06": {"clean_slab_over_the_whole_zone": {"highest_filled": -8.46, "lowest_empty": -4.55}, "free_adsorbate": {"highest_filled": -12.01, "lowest_empty": -2.0}, "clean_slab_on_the_mesh": {"highest_filled": -8.58, "lowest_empty": -4.55}, "with_the_adsorbate_on_the_mesh": {"highest_filled": -8.31, "lowest_empty": -4.28, "shares_of_those_on_the_adsorbate": [0.0, 0.0]}}}, "runs_below": "They are those on the slab with its adsorbate, and any that ran out of memory. The references' had like inputs, and are left out with their warnings. The first steps were stopped after six on purpose, which the DFT code can call a failure.", "run_times": ["relaxations with a learned potential, and not DFT (151 atoms): 44 s on one shared H100.", "search for poses with the learned potential PET-MAD-S 1.6.0 and D3 (151 atoms): 1,682 s on 16 vCPUs (Intel Xeon).", "r²SCAN+rVV10 first steps from several poses in the DFT code, 3 runs (151 atoms): 286 to 628 s each on 8 vCPUs (AMD EPYC).", "r²SCAN+rVV10 relaxation, 4 runs (151 atoms): 50 to 375 s each on 8 vCPUs (AMD EPYC).", "r²SCAN+rVV10 single point, 2 runs (151 atoms): 258 to 460 s each on 8 vCPUs (AMD EPYC).", "rev-vdW-DF2 and RPBE single points (151 atoms): 68 s on 8 vCPUs (AMD EPYC).", "HSE06 single point (151 atoms): 26 s on one H200.", "ωB97M-V single point (151 atoms): 31 s on one H200."]}